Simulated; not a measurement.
{"formula": "V3MnGa2C2", "space_group": "P3m1", "property": "relaxed structure and formation energy", "method": {"name": "r²SCAN", "program": "dft", "known_error": "On magnetic metals in our tests, it missed measured formation enthalpies by 0.08 eV per atom and volumes by 2% on average. Its competing phases and elements may have used any of our builds. Put on one zero, their energies agreed within 0.13 meV per atom in nine of ten, but about one magnetic run in fifty ended in another state."}, "notes": ["A learned potential took the relaxation's first steps, and DFT finished it. No distortion of lower symmetry was looked for, except any that an order of spins or orbitals brings, so the crystal may be unstable against one.", "The hull is built from a list of measured and predicted phases of these elements, in the same method. Most of those were relaxed by a learned potential and then loosely by DFT, which in a few left the potential's cell as it was.", "In our tests the cohesive energies of 22 transition metals missed by 0.4 eV per atom on average, and a compound carries its elements' errors in proportion.", "The states at the Fermi level are averaged over about 0.1 eV.", "A label such as V1 counts that element's sites, in the structure's order.", "Our list of phases has no other structure of this formula, so none was compared.", "r²SCAN can give a metal moments that are too large, or that the real one lacks, and can choose the wrong order."], "caution": "Some of these results are doubtful; see the notes after them.", "structure": {"cell": {"a": 2.919, "c": 12.719}, "sites": [["V", "1a", 0, 0, 0], ["V", "1a", 0, 0, 0.3302], ["V", "1b", "1/3", "2/3", 0.5031], ["Mn", "1b", "1/3", "2/3", 0.8297], ["Ga", "1a", 0, 0, 0.6671], ["Ga", "1b", "1/3", "2/3", 0.1649], ["C", "1c", "2/3", "1/3", 0.4167], ["C", "1c", "2/3", "1/3", 0.9146]], "relaxed_in": "r²SCAN", "before_relaxation": {"source": "a calculated one from the Open Quantum Materials Database", "space_group": "P3m1", "cell": {"a": 2.93, "c": 12.676}, "sites": [["V", "1a", 0, 0, 0], ["V", "1a", 0, 0, 0.3326], ["V", "1b", "1/3", "2/3", 0.506], ["Mn", "1b", "1/3", "2/3", 0.8347], ["Ga", "1a", 0, 0, 0.6731], ["Ga", "1b", "1/3", "2/3", 0.1655], ["C", "1c", "2/3", "1/3", 0.4194], ["C", "1c", "2/3", "1/3", 0.9124]]}}, "values": {"formation_energy_eV_per_atom": -0.478, "energy_above_hull_meV_per_atom": 33, "cohesive_energy_eV_per_atom": 5.25, "band_gap_eV": 0.0, "states_at_fermi_level_per_eV_per_atom": 0.45, "unenhanced_sommerfeld_coefficient_mJ_per_K2_per_mol_of_atoms": 1.06, "density_g_per_cm3": 6.57, "volume_Å3_per_atom": 11.73, "magnetic_order": "ferromagnetic", "kind_of_order_is_decided_in_this_method": false, "net_moment_μB_per_formula_unit": 2.86, "dimensions_of_bonding": 3, "is_polar": true, "nearest_neighbours_Å": {"Mn–C": 2.0, "V–C": 2.0, "Mn–Ga": 2.67, "V–Ga": 2.68}, "neighbours": {"V1": "3 C at 2.00 Å, 3 Ga at 2.69 Å, 3 Mn at 2.74 Å and 6 V at 2.92 Å", "V2 and V3": "3 C at 2.01 Å, 3 Ga at 2.68 to 2.69 Å and 9 V at 2.77 to 2.92 Å", "Mn": "3 C at 2.00 Å, 3 Ga at 2.67 Å, 3 V at 2.74 Å and 6 Mn at 2.92 Å", "Ga1": "3 Mn at 2.67 Å, 3 V at 2.68 Å and 6 Ga at 2.92 Å [anticuboctahedron]", "Ga2": "6 V at 2.69 Å and 6 Ga at 2.92 Å [anticuboctahedron]", "C1": "6 V at 2.01 Å [CV₆ octahedron, angles 87 to 93°]", "C2": "3 Mn at 2.00 Å and 3 V at 2.00 Å [CMn₃V₃ octahedron, angles 86 to 94°]"}, "lowest_mixture_of_other_formulas": [{"formula": "V3GaC2", "space_group": "P6_3/mmc", "share_of_atoms": 0.75, "formation_energy_eV_per_atom": -0.602, "structure_is_from": "OQMD"}, {"formula": "MnGa", "space_group": "P4/mmm", "share_of_atoms": 0.25, "formation_energy_eV_per_atom": -0.236, "structure_is_from": "the Materials Project"}], "energy_above_that_mixture_meV_per_atom": 33}, "notes_on_the_results": {"notes": ["Another state ties with parallel spins, which are shown by convention.", "Through its 3 C, V1 shares edges with 3 Mn, and corners with 6 V (V–C–V 93°) and 3 Mn. Through their 3 C, V2 and V3 each share edges with 3 V, and corners with 9 V (V–C–V 93 to 180°). Through its 3 C, Mn shares edges with 3 V, and corners with 3 V and 6 Mn (Mn–C–Mn 94°). That count leaves out Ga.", "The formation energy is relative to bcc V, antiferromagnetic δ-Mn (lower in r²SCAN than its usual form), α-Ga and graphite.", "The magnetic order is undecided, since the lowest states are too close to rank with confidence."]}, "run_times": {"relaxation_and_ground_state": ["The learned potential PET-OMat, first guess at the structure, which DFT may not use (8 atoms): 12 s on 4 vCPUs (AMD EPYC).", "r²SCAN single point, 8 runs (8 atoms): from 9 s (432 k-points, light settings) to 37 s (972 k-points, spin-polarised) on 4 vCPUs (AMD EPYC), summing to 2.7 min.", "r²SCAN single point, 11 runs (spin-polarised): from 11 s (16 atoms, 225 k-points, light settings) to 46 s (32 atoms, 108 k-points, light settings) on 16 vCPUs (AMD EPYC), summing to 4.5 min.", "r²SCAN relaxation, 2 runs (spin-polarised, 6 steps): 17 s (8 atoms, 441 k-points) and 32 s (16 atoms, 216 k-points) on 16 vCPUs (AMD EPYC).", "r²SCAN single point with band energies (8 atoms, 1,156 k-points, bands at 231 k-points, spin-polarised): 20 s on 16 vCPUs (AMD EPYC).", "Together these used 1.7 vCPU-hours."]}}